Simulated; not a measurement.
{"formula": "MgMn3O7", "space_group": "R-3", "property": "relaxed structure and formation energy", "method": {"name": "r²SCAN+U (U = 1.7 eV on Mn)", "program": "dft", "known_error": "On oxides and halides with a U in our tests, it missed measured formation enthalpies by 0.03 eV per atom and volumes by 1% on average. Its competing phases and elements may have used any of our builds. Put on one zero, their energies agreed within 0.13 meV per atom in nine of ten, but about one magnetic run in fifty ended in another state."}, "notes": ["A learned potential took the relaxation's first steps, and DFT finished it. No distortion of lower symmetry was looked for, except any that an order of spins or orbitals brings, so the crystal may be unstable against one.", "The hull is built from a list of measured and predicted phases of these elements, in the same method. Most of those were relaxed by a learned potential and then loosely by DFT, which in a few left the potential's cell as it was.", "The energies of the metals with a U, and of O₂, F₂ and Cl₂, each have a shift that is fitted to measured formation enthalpies.", "A label such as O1 counts that element's sites, in the structure's order.", "The formation energy is relative to hcp Mg, Mn's fitted energy and O₂'s fitted energy.", "Our list of phases has no other structure of this formula, so none was compared.", "In our tests on oxides, the gap in r²SCAN with a U missed measured ones by 0.5 eV on average, and was about as often too wide as too narrow.", "r²SCAN+U can choose the wrong magnetic order, or give one to a crystal that really has none."], "values": {"formation_energy_eV_per_atom": -2.059, "energy_above_hull_meV_per_atom": 33, "band_gap_eV": 2.32, "gap_is_direct": false, "least_direct_gap_eV": 2.45, "density_g_per_cm3": 4.19, "volume_Å3_per_atom": 10.85, "magnetic_order": "ferromagnetic", "kind_of_order_is_decided_in_this_method": true, "net_moment_μB_per_formula_unit": 9.0, "dimensions_of_bonding": 3, "is_polar": false, "nearest_neighbours_Å": {"Mn–O": 1.85, "Mg–O": 1.97}, "neighbours": {"Mg": "4 O (3 at 1.97 and 1 at 1.99 Å) [MgO₄ tetrahedron, angles 102 to 116°]", "Mn": "6 O at 1.85 to 1.96 Å [MnO₆ octahedron, angles 82 to 99°]", "O1": "3 Mn at 1.96 Å and 1 Mg at 1.99 Å", "O2": "3 Mn (2 at 1.90 and 1 at 1.94 Å)", "O3": "2 Mn at 1.85 and 1.87 Å and 1 Mg at 1.97 Å"}, "shortest_distances_of_other_pairs_Å": {"Mn–Mn": 2.81, "Mg–Mn": 3.37, "Mg–Mg": 3.78}, "lowest_mixture_of_other_formulas": [{"formula": "Mg2Mn3O8", "space_group": "R-3m", "share_of_atoms": 0.591, "formation_energy_eV_per_atom": -2.27, "structure_is_by_analogy": true}, {"formula": "MnO2", "space_group": "P4_2/mnm", "share_of_atoms": 0.409, "formation_energy_eV_per_atom": -1.836, "structure_is_from": "the Materials Project"}], "energy_above_that_mixture_meV_per_atom": 33}, "structure": {"cell": {"a": 7.538, "c": 14.556}, "sites": [["Mg", "6c", 0, 0, 0.1299], ["Mn", "18f", 0.0502, 0.2449, 0.6649], ["O", "6c", 0, 0, 0.2664], ["O", "18f", 0.045, 0.2391, 0.3996], ["O", "18f", 0.0537, 0.258, 0.9291]], "relaxed_in": "r²SCAN+U (U = 1.7 eV on Mn)", "before_relaxation": {"source": "a guess, made by putting other elements into another crystal's structure, and relaxing or resizing it with learned potentials", "space_group": "R-3", "cell": {"a": 7.512, "c": 14.63}, "sites": [["Mg", "6c", 0, 0, 0.1304], ["Mn", "18f", 0.0499, 0.2446, 0.6649], ["O", "6c", 0, 0, 0.2665], ["O", "18f", 0.0445, 0.2387, 0.3994], ["O", "18f", 0.0539, 0.2587, 0.9291]]}}, "notes_on_the_results": {"notes": ["Through its 4 O, Mg shares corners with 9 Mn. Through its 6 O, Mn shares edges with 5 Mn, and corners with 3 Mg.", "The relaxed crystal is itself among the listed phases, one built by analogy with a form of ZnMn₃O₇.", "Occupations of the d shells' natural orbitals, out of 1 for each spin, with U = 1.7 eV on Mn: Mn, majority 0.99 × 3, 0.50, 0.49 and minority 0.33, 0.32, 0.14, 0.11 × 2.", "The band gap is indirect, from the zone-boundary point k = (0, 0.5, 1) to a point near k = (0.3, 0.11, 0.02). Both edges of the gap belong to the majority spin. The least direct gap within one spin lies at a point near k = (0.44, −0.3, 0.15). Here k is in the reciprocal axes of the conventional cell."]}, "run_times": {"relaxation_and_ground_state": ["The learned potential PET-OMat, first guess at the structure, which DFT may not use (22 atoms): 13 s on 4 vCPUs (Intel Xeon).", "r²SCAN+U single point, 12 runs (22 atoms): from 10 s to 29 s (both of those: 3×3×3 k-mesh, spin-polarised, light settings) on 4 vCPUs (AMD EPYC), summing to 3.8 min.", "r²SCAN+U single point, 8 runs (spin-polarised): from 7 s (44 atoms, 16 k-points, light settings) to 24 s (88 atoms, 16 k-points, light settings) on 16 vCPUs (AMD EPYC), summing to 1.7 min.", "r²SCAN+U relaxation (22 atoms, 50 k-points, spin-polarised, 7 steps): 12 s on 16 vCPUs (AMD EPYC).", "r²SCAN+U single point with band energies, 3 runs (22 atoms, 162 k-points, spin-polarised): from 15 s (bands at 83 k-points) to 21 s (bands at 52 k-points) on 16 vCPUs (AMD EPYC), summing to 52 s.", "Together these used 61 vCPU-minutes."]}}